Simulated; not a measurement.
{"formula": "Sr3Zn4Ga2", "space_group": "C2/m", "property": "plasma frequency and Fermi velocity", "method": {"name": "r²SCAN", "program": "The DFT code and BoltzTraP2 26.3.1", "known_error": "In our tests on 28 metals, its plasma frequencies missed the measured ones by 13% in the median and were mostly too high, most of all in the magnets Fe and FeSn, at 1.7 and 2.6 times the measured."}, "notes": ["BoltzTraP2 interpolated the bands from 5612 irreducible k-points. The sums over the Fermi surface are at 300 K, without spin–orbit coupling. The plasma frequency is Drude's, unscreened. All electrons are taken to have one mean free path λ, which isn't calculated. Correlations that make electrons heavier are left out."], "values": {"plasma_frequency_eV": 3.77, "rms_fermi_velocity_1e5_m_per_s": 4.89, "resistivity_times_mean_free_path_1e-16_ohm_m2": 18.3, "lowest_plasma_frequency_eV": 3.07, "highest_plasma_frequency_eV": 4.4, "resistivity_times_mean_free_path_along_best_axis_1e-16_ohm_m2": 13.8, "resistivity_times_mean_free_path_along_worst_axis_1e-16_ohm_m2": 27.8}, "structure": {"cell": {"a": 11.512, "b": 4.504, "c": 8.931, "beta": 104.56}, "sites": [["Sr", "2a", 0, 0, 0], ["Sr", "4i", 0.3337, 0, 0.3357], ["Zn", "4i", 0.0569, 0, 0.387], ["Zn", "4i", 0.2823, 0, 0.9445], ["Ga", "4i", 0.3928, 0, 0.7232]], "relaxed_in": "r²SCAN", "starting_structure": "a calculated one from the Alexandria database"}, "ground_state": {"method": "r²SCAN", "program": "dft", "energy_above_hull_meV_per_atom": 6, "magnetic_order": "none"}, "notes_on_the_results": {"notes": ["The plasma frequency is 4.40 eV along b, 3.74 at 10° from the normal to the ab plane and 3.07 at 10° from a, with a root mean square of 3.77. On their own k-mesh, these sums have 0.57 states per eV and atom at the Fermi level.", "The resistivity times λ is 13.8 × 10⁻¹⁶ Ω m² along b, 17.9 at 16° from the normal to the ab plane and 27.8 at 16° from a, with a harmonic mean of 18.3."]}, "run_times": {"this_property": ["r²SCAN single point with band energies, 10 runs (9 atoms, 200 k-points): from 12 s (bands at 264 k-points) to 58 s (bands at 2,806 k-points) on 16 vCPUs (AMD EPYC), summing to 4.8 min.", "BoltzTraP2, band interpolation and Boltzmann transport, 4 runs (9 atoms, 7 bands): from 5 s (112 irreducible k-points) to 23 s (1,990 irreducible k-points) on 4 vCPUs (AMD EPYC), summing to 39 s.", "BoltzTraP2, band interpolation and Boltzmann transport (9 atoms, 7 bands, 5,612 irreducible k-points): 89 s on 32 vCPUs (AMD EPYC).", "Together these used 2.1 vCPU-hours."]}}